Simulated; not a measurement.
{"formula": "Li3SrCrN3", "space_group": "R-3", "property": "refractive index and optical absorption", "method": {"name": "r²SCAN by independent particles, moved to HSE06's gap, without excitons, local fields, phonons or spin–orbit coupling", "program": "dft", "known_error": "We have no test on magnets, and in our tests on 54 other crystals with direct gaps over 1.2 eV, it missed the refractive index measured below the gap by 3% on average."}, "notes": ["HSE06 can open a false gap in a magnetic chalcogenide, pnictide or intermetallic compound of V, Cr, Fe, Co or Ni that is really a metal, or make a real gap far too wide: in one of our tests three times the measured one.", "The onsets share the error of HSE06's gap. In our tests on 44 magnetic insulators of 3d metals, HSE06 missed the measured gap, mostly an edge of absorption, by 0.7 eV on average, and was usually too wide.", "The remaining notes are on the crystal's structure and ground state.", "r²SCAN can choose the wrong magnetic order, or give one to a crystal that really has none.", "r²SCAN puts the magnetic metals Cr, Fe and Co too low in energy beside many of their compounds, so this crystal's energy above the hull may be too high."], "caution": "Some of these results are doubtful; see the notes after them.", "values": {"refractive_index_at_long_wavelengths": 2.57, "electronic_permittivity": 6.64, "refractive_index_at_589_nm": 3.62, "refractive_index_at_589_nm_by_polarisation": {"across c": 2.95, "along c": 5.0}, "birefringence_at_long_wavelengths": 0.294, "birefringence_at_589_nm": 2.367, "abbe_number": null, "onset_of_direct_absorption_at_1_per_μm_eV": 1.83, "onset_above_band_gap_eV": 0.02, "onset_of_direct_absorption_at_10_per_μm_eV": 1.93, "direct_absorption_at_589_nm_per_μm": 24, "efficiency_of_an_ideal_solar_cell_0.5_μm_thick_by_direct_absorption_percent": 25.1}, "structure": {"cell": {"a": 5.805, "c": 18.98}, "sites": [["Li", "18f", 0.0245, 0.3912, 0.3692], ["Sr", "6c", 0, 0, 0.1626], ["Cr", "6c", 0, 0, 0.4362], ["N", "18f", 0.005, 0.2935, 0.5906]], "relaxed_in": "r²SCAN", "starting_structure": "a calculated one from the Open Quantum Materials Database"}, "ground_state": {"method": "r²SCAN", "program": "dft", "energy_above_hull_meV_per_atom": 12, "magnetic_order": "antiferromagnetic"}, "notes_on_the_results": {"notes": ["Every transition is moved up by 1.39 eV, which makes the least direct gap 1.83 eV, as in HSE06. That is also its band gap, to within 0.02 eV.", "The transition across r²SCAN's least direct gap is weak: its Kane energy 2|p|²/m is 0.10 eV, as a mean over polarisations (0.01 across c and 0.27 along c). The first transition at that point whose mean Kane energy is 1 eV or more lies 3.05 eV higher. But absorption is strong just above that gap, so the transition across the least direct gap doesn't describe the edge.", "Some polarisation reaches 1 per μm at 1.83 eV, and at 2.00 eV all of them do, a spread of 0.16 eV. By axis, it is first reached at 1.88 eV across c and 1.83 eV along c.", "Up to 9 eV, the mean ε₂, smoothed by 0.1 eV, has peaks of 8.4 at 2.2 eV, 9.5 at 5.1 eV and 6.2 at 7.9 eV.", "Light of 589 nm lies above the direct gap, so the index there is the real part of a complex one, which we haven't tested and which can change fast with the wavelength. The mean index doesn't rise from 656 nm to 486, where it is 3.51 and 1.33, so it has no Abbe number.", "The mean indices, the absorption, its onsets and the efficiency are from n and k averaged over the three principal polarisations, whose permittivities are the eigenvalues of the complex tensor. The electronic permittivity is the mean of those eigenvalues in the static limit, and so needn't be the mean index squared. At 589 nm the three polarisations have indices of 2.93, 2.96 and 4.97, and coefficients 4πk/λ of 3.9, 16 and 51 per μm. The principal polarisations aren't all linear here, so their indices differ from those of linear ones, which give the birefringence. The calculated state has less symmetry than the space group, so the principal polarisations aren't those that the space group singles out, and this spectrum is that of one domain. A figure across c is from ε averaged over that plane. The onsets that are given for single polarisations are for linear ones, which needn't be these. Where the polarisations differ much, a real film or powder can be far from their mean, depending on its grains' size and orientation.", "Sunlight (AM1.5G) offers 19.2 mA/cm² above the band gap of 1.82 eV, of which a film 500 nm thick on a mirror, with no reflection at its front, absorbs 18.0. With only the radiative loss of a perfect absorber with that gap, a film's efficiency would be 25.1%. That is as uncertain as the absorption near the edge.", "At photon energies where a polarisation has a negative ε₁ and an ε₂ under 0.05, it reflects light and hardly absorbs it, so its k counts as zero in the absorption, the onsets and the efficiency.", "The shift exceeds the gap that it corrects, so the strength of the absorption near the edge is uncertain. Where that absorption is strong, the index is uncertain too, even at long wavelengths. In a magnet one shift for all transitions is crude, and those within an ion's own shell, which colour many such crystals, are missing.", "The order of its spins splits polarisations that the given structure makes alike, so the spread of the onsets is unsure, and the birefringence may owe something to that order.", "The remaining notes are on the crystal's structure and ground state.", "Without a U, the gap in r²SCAN of a compound with moments on an open d shell can be several times too narrow."]}, "run_times": {"this_property": ["HSE06 single point with band energies, 2 runs (32 atoms, 18 k-points, bands at 7 k-points, spin-polarised): 1.8 to 4.7 min each on 16 vCPUs (Intel Xeon).", "PBEsol+U single point, 5 runs (32 atoms, 8 k-points, spin-polarised): 20 to 45 s each on 4 vCPUs (Intel Xeon), summing to 2.6 min.", "PBEsol+U search for the lowest filling of the orbitals (32 atoms, 8 k-points, spin-polarised, light settings): 8.9 min on 4 vCPUs (Intel Xeon).", "r²SCAN single point with independent-particle optics (32 atoms, 128 k-points, 221 bands, k·p interpolation between the k-points, spin-polarised): 2.5 min on 16 vCPUs (AMD EPYC).", "r²SCAN single point with independent-particle optics (32 atoms, 128 k-points, 1 k-point for the optics, 77 empty bands, spin-polarised): 2.6 min on 16 vCPUs (Intel Xeon).", "Together these used 3.8 vCPU-hours."]}}